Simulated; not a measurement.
{"formula": "BaRu2Ga3", "space_group": "Cmcm", "property": "plasma frequency and Fermi velocity", "method": {"name": "r²SCAN", "program": "The DFT code and BoltzTraP2 26.3.1", "known_error": "In our tests on 28 metals, its plasma frequencies missed the measured ones by 13% in the median and were mostly too high, most of all in the magnets Fe and FeSn, at 1.7 and 2.6 times the measured."}, "notes": ["BoltzTraP2 interpolated the bands from 1053 irreducible k-points. The sums over the Fermi surface are at 300 K, without spin–orbit coupling. The plasma frequency is Drude's, unscreened. All electrons are taken to have one mean free path λ, which isn't calculated. Correlations that make electrons heavier are left out.", "These are the figures of the magnetic order that is given, and can change much with that order."], "caution": "The crystal's structure or ground state is in some doubt; see the notes after the results.", "structure": {"cell": {"a": 10.654, "b": 7.816, "c": 5.667}, "sites": [["Ba", "4c", 0, 0.1491, 0.25], ["Ru", "8e", 0.3072, 0, 0], ["Ga", "4c", 0, 0.5639, 0.25], ["Ga", "8g", 0.2061, 0.7731, 0.25]], "relaxed_in": "r²SCAN", "starting_structure": "a calculated one from the Alexandria database"}, "values": {"plasma_frequency_eV": 2.83, "rms_fermi_velocity_1e5_m_per_s": 3.32, "resistivity_times_mean_free_path_1e-16_ohm_m2": 22.0, "lowest_plasma_frequency_eV": 2.64, "highest_plasma_frequency_eV": 3.13, "resistivity_times_mean_free_path_along_best_axis_1e-16_ohm_m2": 17.2, "resistivity_times_mean_free_path_along_worst_axis_1e-16_ohm_m2": 26.3}, "ground_state": {"method": "r²SCAN", "program": "dft", "energy_above_hull_meV_per_atom": 37, "magnetic_order": "antiferromagnetic", "kind_of_order_is_decided_in_this_method": false}, "notes_on_the_results": {"notes": ["The plasma frequency is 3.13 eV along c, 2.67 along b and 2.64 along a, with a root mean square of 2.83. On their own k-mesh, these sums have 0.54 states per eV and atom at the Fermi level.", "The resistivity times λ is 17.2 × 10⁻¹⁶ Ω m² along c, 24.9 along a and 26.3 along b, with a harmonic mean of 22.0.", "The remaining notes are on the crystal's structure and ground state.", "The magnetic order is undecided, since the lowest states are too close to rank with confidence. Only some starts reach its moments, and DFT often gives such a metal moments that the real one lacks, so this one's may not be real."]}, "run_times": {"this_property": ["r²SCAN single point with band energies, 8 runs (12 atoms, 420 k-points, spin-polarised): from 40 s (bands at 63 k-points) to 2.5 min (bands at 526 k-points) on 16 vCPUs (AMD EPYC), summing to 13 min.", "BoltzTraP2, band interpolation and Boltzmann transport, 4 runs (12 atoms): from 5 s (16 bands, 63 irreducible k-points) to 9 s (16 bands, 1,053 irreducible k-points) on 4 vCPUs (Intel Xeon), summing to 24 s.", "Together these used 3.5 vCPU-hours."]}}